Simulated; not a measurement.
{"formula": "RhPdPt", "space_group": "P3m1", "property": "electric field gradients and quadrupole couplings", "method": {"name": "r²SCAN", "program": "our DFT code", "known_error": "These runs use our DFT code's usual PAW data, as the ground state did."}, "notes": ["The gradients are for atoms at rest. Vzz is the tensor's principal value of largest size. A coupling is the size of eQVzz/h, for the isotope's tabulated quadrupole moment Q (Stone, IAEA, INDC(NDS)-0833, 2021).", "Spin–orbit coupling is left out, which can move the gradients at and beside Pt. In our tests it moved some heavy elements' by next to nothing, and Bi's in Bi₂Se₃ by over half.", "We haven't compared a gradient at Pt with measurement, so the known error doesn't cover it.", "The gradients are those of the magnetic state, whose order, uneven filling of the orbitals or slight distortion can give a site a gradient or an asymmetry that the structure's symmetry forbids. Where it makes a site's atoms differ, the largest is given. An NQR line leaves out the hyperfine field of that order, which would split it.", "The remaining notes are on the crystal's structure and ground state.", "The magnetic orders were compared without spin–orbit coupling, which is strong on Rh, and can change which is lowest.", "r²SCAN can give a metal moments that are too large, or that the real one lacks, and can choose the wrong order."], "caution": "Some of these results are doubtful; see the notes after them.", "structure": {"cell": {"a": 2.744, "c": 6.776}, "sites": [["Rh", "1a", 0, 0, 0], ["Pd", "1b", "1/3", "2/3", 0.3269], ["Pt", "1c", "2/3", "1/3", 0.6696]], "relaxed_in": "r²SCAN", "starting_structure": "a calculated one from the Alexandria database"}, "values": {"sites": {"Rh": {"Vzz_1e21_V_per_m2": -0.36, "asymmetry": 0.0}, "Pd": {"Vzz_1e21_V_per_m2": 2.26, "asymmetry": 0.0, "isotope": "105Pd", "quadrupole_coupling_size_MHz": 36.0, "highest_NQR_line_MHz": 10.8}, "Pt": {"Vzz_1e21_V_per_m2": 1.46, "asymmetry": 0.0, "Vzz_axis": "along c"}}}, "ground_state": {"method": "r²SCAN", "program": "our DFT code", "energy_above_hull_meV_per_atom": 45, "magnetic_order": "ferromagnetic"}, "notes_on_the_results": {"notes": ["By Löwdin's projections in our DFT code, Pt's d orbitals hold 8.91 electrons, and dxy + dx²−y² − (dxz + dyz)/2 − dz² is −0.07, with z along the axis of Vzz. These counts move charge from anions to cations, so they compare only between sites with like neighbours, and to about 0.03 electron. A positive imbalance makes Vzz more positive, but uneven p orbitals, which aren't counted, often outweigh it.", "The gradient at Pd and Pt is what is left of large parts that cancel. In our repeats of gradients over 0.3 × 10²¹ V/m² that passed our other checks, our DFT code's and VASP's sizes differed by over a quarter at 3 of 36 sites of Pd.", "At Rh and Pd, a coarser mesh of k-points may change the gradient by up to a quarter, or by 0.04 × 10²¹ V/m² where it is small."]}, "run_times": {"this_property": ["Our DFT code, r²SCAN single point with electric field gradients (3 atoms, 24,696 k-points, spin-polarised): 98 s on 16 vCPUs (Intel Xeon).", "Our DFT code, r²SCAN single point with electric field gradients on a coarser k-mesh as a check (3 atoms, 9,000 k-points, spin-polarised): 4.1 min on 4 vCPUs (Intel Xeon).", "Our DFT code, r²SCAN single point (3 atoms, 4,608 k-points, spin-polarised): 4.0 min on 4 vCPUs (Intel Xeon).", "Together these used 58 vCPU-minutes."]}}